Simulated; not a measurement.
{"formula": "CaSb2F12", "space_group": "C2", "property": "electric field gradients and quadrupole couplings", "method": {"name": "r²SCAN+rVV10", "program": "dft", "known_error": "In our tests on 74 crystals, 83 quadrupole couplings of various elements lay typically 10% from the measured ones, and within 25% four times in five, though small ones can be far off."}, "notes": ["The gradients are for atoms at rest. Vzz is the tensor's principal value of largest size. A coupling is the size of eQVzz/h, for the isotope's tabulated quadrupole moment Q (Stone, IAEA, INDC(NDS)-0833, 2021). A site's number counts its element's sites in the structure's order.", "Spin–orbit coupling is left out, which can move the gradients at and beside Sb. In our tests it moved some heavy elements' by next to nothing, and Bi's in Bi₂Se₃ by over half.", "The remaining notes are on the crystal's structure and ground state.", "The gap of a halide in r²SCAN+rVV10 is typically 25 to 35% too narrow, by our tests."], "caution": "The crystal's structure or ground state is in some doubt; see the notes after the results.", "structure": {"cell": {"a": 5.096, "b": 8.771, "c": 9.594, "beta": 100.69}, "sites": [["Ca", "2a", 0, 0, 0], ["Sb", "4c", 0.0962, 0.6661, 0.2765], ["F", "4c", 0.0956, 0.5188, 0.8573], ["F", "4c", 0.0995, 0.8121, 0.8574], ["F", "4c", 0.1589, 0.1678, 0.8576], ["F", "4c", 0.1881, 0.6643, 0.6269], ["F", "4c", 0.21, 0.0076, 0.6267], ["F", "4c", 0.2154, 0.3262, 0.6263]], "relaxed_in": "r²SCAN+rVV10", "starting_structure": "a guess, made by putting other elements into another crystal's structure, and relaxing or resizing it with learned potentials"}, "values": {"sites": {"Ca": {"Vzz_1e21_V_per_m2": -1.04, "asymmetry": 0.13, "isotope": "43Ca", "quadrupole_coupling_size_MHz": 1.03, "highest_NQR_line_MHz": 0.22}, "Sb": {"Vzz_1e21_V_per_m2": 5.35, "asymmetry": 0.25, "Vzz_axis": "at 63° to its shortest bond (to F)", "isotope": "121Sb", "quadrupole_coupling_size_MHz": 70.2, "highest_NQR_line_MHz": 20.8}, "F1": {"Vzz_1e21_V_per_m2": 13.8, "asymmetry": 0.13}, "F2": {"Vzz_1e21_V_per_m2": 13.7, "asymmetry": 0.14}, "F3": {"Vzz_1e21_V_per_m2": 13.7, "asymmetry": 0.13}, "F4": {"Vzz_1e21_V_per_m2": 17.5, "asymmetry": 0.06}, "F5": {"Vzz_1e21_V_per_m2": 17.9, "asymmetry": 0.03}, "F6": {"Vzz_1e21_V_per_m2": 17.9, "asymmetry": 0.03}}}, "ground_state": {"method": "r²SCAN+rVV10", "program": "dft", "energy_above_hull_meV_per_atom": 7, "magnetic_order": "none"}, "notes_on_the_results": {"notes": ["By Löwdin's projections, Sb's p orbital along the axis of Vzz holds 0.48 electrons, and the two across it 0.49 each on average. These counts move charge from anions to cations, so they compare only between sites with like neighbours, and to about 0.03 electron. In our tests an imbalance of under 0.2 electron followed the gradient poorly.", "The remaining notes are on the crystal's structure and ground state.", "The crystal's relaxation began in space group P1 with 15 atoms in the primitive cell, and ended within 0.03 Å of the higher symmetry of space group C2.", "The crystal lies 7 meV per atom above another structure of this formula, one built by analogy with a form of MnSb₂F₁₂, in space group P-1."]}, "run_times": {"this_property": ["r²SCAN+rVV10 single point with electric field gradients (15 atoms, 224 k-points): 19 s on 16 vCPUs (AMD EPYC).", "r²SCAN+rVV10 single point (15 atoms, 224 k-points): 29 s on 16 vCPUs (AMD EPYC).", "Together these used 13 vCPU-minutes."]}}